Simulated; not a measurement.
{"formula": "MnIrSb6", "space_group": "C2/m", "property": "Mössbauer parameters", "of": {"nucleus": "193Ir"}, "method": {"name": "r²SCAN+rVV10", "program": "dft", "known_error": "These runs use the DFT code's usual PAW data, as the ground state did."}, "notes": ["The hyperfine field rests on the calculated magnetic order, leaves out its orbital and dipolar parts, which can be as large, and isn't given as a value. It has hardly been tested at this nucleus, and may be several times off.", "Spin–orbit coupling is left out, which can move the gradients at and beside Ir and Sb. In our tests it moved some heavy elements' by next to nothing, and Bi's in Bi₂Se₃ by over half.", "The gradients are those of the magnetic state, whose order, uneven filling of the orbitals or slight distortion can give a site a gradient or an asymmetry that the structure's symmetry forbids.", "The remaining notes are on the crystal's structure and ground state.", "r²SCAN+rVV10 can give a metal moments that are too large, or that the real one lacks, and can choose the wrong order."], "values": {"sites": {"Ir": {"isomer_shift_mm_per_s": -0.44, "quadrupole_splitting_mm_per_s": -0.46, "Vzz_1e21_V_per_m2": -2.72, "asymmetry": 0.77, "Vzz_axis": "at 49° to its shortest bond (to Sb)", "contact_hyperfine_field_T": null}}}, "structure": {"cell": {"a": 13.185, "b": 9.346, "c": 9.382, "beta": 134.73}, "sites": [["Mn", "4e", 0.25, 0.25, 0], ["Ir", "4f", 0.25, 0.25, 0.5], ["Sb", "4i", 0.154, 0, 0.8076], ["Sb", "4i", 0.1639, 0, 0.512], ["Sb", "8j", -0.001, 0.3464, 0.6583], ["Sb", "8j", 0.1535, 0.1597, 0.1563]], "relaxed_in": "r²SCAN+rVV10", "starting_structure": "a calculated one from the Alexandria database"}, "ground_state": {"method": "r²SCAN+rVV10", "program": "dft", "energy_above_hull_meV_per_atom": 50, "magnetic_order": "antiferromagnetic"}, "notes_on_the_results": {"notes": ["The parameters are for atoms at rest. Velocities are for the γ ray of 73 keV. The splitting has the sign of eQVzz, for the ground level's tabulated quadrupole moment Q of +751 mb (Stone, IAEA, INDC(NDS)-0833, 2021).", "At Ir the calculation gives a contact hyperfine field of size 0.2 T.", "By Löwdin's projections in the DFT code, Ir's d orbitals hold 8.18 electrons, and dxy + dx²−y² − (dxz + dyz)/2 − dz² is −0.06, with z along the axis of Vzz. These counts move charge from anions to cations, so they compare only between sites with like neighbours, and to about 0.03 electron. A positive imbalance makes Vzz more positive, but uneven p orbitals, which aren't counted, often outweigh it.", "The isomer shift is against Ir metal, from the density at the nucleus by a straight line that is fitted to the measured shifts of 7 sites. So few sites make the known error itself unsure, and five of them are complex ions, which we calculated in salts of our own choice."]}, "run_times": {"this_property": ["r²SCAN+rVV10 single point with electric field gradients (16 atoms, 500 k-points, spin-polarised): 7.4 min on 16 vCPUs (Intel Xeon).", "r²SCAN+rVV10 single point with electric field gradients on a coarser k-mesh as a check (16 atoms, 6×6×6 k-mesh, spin-polarised): 3.4 min on 16 vCPUs (Intel Xeon).", "r²SCAN+rVV10 single point (16 atoms, 6×6×6 k-mesh, spin-polarised): 2.2 min on 16 vCPUs (AMD EPYC).", "Together these used 3.5 vCPU-hours."]}}